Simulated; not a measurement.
{"formula": "PdF2", "space_group": "Pbca", "property": "relaxed structure and formation energy", "method": {"name": "r²SCAN", "program": "dft", "known_error": "On layered and molecular crystals in our tests, it missed measured formation enthalpies by 0.09 eV per atom on average, and without dispersion forces made volumes 4% too large. Its competing phases and elements may have used any of our builds. Put on one zero, their energies agreed within 0.13 meV per atom in nine of ten, but about one magnetic run in fifty ended in another state."}, "notes": ["The hull is built from a list of measured and predicted phases of these elements, in the same method. Most of those were relaxed by a learned potential and then loosely by DFT, which in a few left the potential's cell as it was.", "In our tests the cohesive energies of 22 transition metals missed by 0.4 eV per atom on average, and a compound carries its elements' errors in proportion.", "The formation energy is relative to fcc Pd (ferromagnetic in r²SCAN, unlike the real metal; the moments lower that metal by about 10 meV per Pd atom) and F₂ molecules."], "caution": "Some of these results are doubtful; see the notes after them.", "values": {"formation_energy_eV_per_atom": -1.358, "energy_above_hull_meV_per_atom": 54, "cohesive_energy_eV_per_atom": 3.31, "band_gap_eV": 0.96, "gap_is_direct": false, "least_direct_gap_eV": 1.04, "density_g_per_cm3": 5.74, "volume_Å3_per_atom": 13.94, "magnetic_order": "none", "dimensions_of_bonding": 2, "is_polar": false, "nearest_neighbours_Å": {"Pd–F": 1.99}, "neighbours": {"Pd": "4 F at 1.99 Å [PdF₄ square]", "F": "2 Pd at 1.99 Å (122° apart)"}, "shortest_distances_of_other_pairs_Å": {"Pd–Pd": 3.48}, "lowest_mixture_of_other_formulas": [{"formula": "PdF3", "space_group": "R-3", "share_of_atoms": 0.889, "formation_energy_eV_per_atom": -1.483, "structure_is_from": "our own calculations"}, {"formula": "Pd", "share_of_atoms": 0.111}], "energy_above_that_mixture_meV_per_atom": -40}, "measured": ["Measured on PdF2 (phase not stated): cohesive energy 3.46 eV per atom (heats of formation).", "Measured on PdF2 (tetragonal, P42/mnm): density 5.8 g/cm³.", "Measured on PdF2 (phase not stated): density 5.8 g/cm³ (293 K).", "Measured on PdF2 (phase not stated): formation enthalpy -112 kcal/mol (298 K).", "Measured on PdF2 (P42/mnm): volume 13.87 Å³/atom (diffraction).", "Measured on PdF2 (P42/mnm): volume 13.64 Å³/atom (diffraction)."], "structure": {"cell": {"a": 4.445, "b": 5.364, "c": 7.014}, "sites": [["Pd", "4a", 0, 0, 0], ["F", "8c", 0.1643, 0.1917, 0.3829]], "relaxed_in": "r²SCAN", "before_relaxation": {"source": "a calculated one from the Open Quantum Materials Database", "space_group": "Pbca", "cell": {"a": 4.857, "b": 5.428, "c": 5.641}, "sites": [["Pd", "4a", 0, 0, 0], ["F", "8c", 0.1643, 0.1836, 0.3723]]}}, "notes_on_the_results": {"notes": ["DFT reaches this structure both by itself and after a learned potential has taken the relaxation's first steps. No distortion of lower symmetry was looked for, except any that an order of spins or orbitals brings, so the crystal may be unstable against one.", "The crystal's relaxation moved far from the starting structure.", "Through its 4 F, Pd shares corners with 4 Pd (Pd–F–Pd 122°).", "The strongest bonds, judged by their lengths, form layers, and the shortest contact between those is F–F at 2.90 Å.", "The crystal lies 54 meV per atom above another structure of this formula, a measured one (COD 1008246) in space group Pa-3. That structure has a formation energy of −1.412 eV per atom and 12.6 Å³ per atom, and is listed with 12 atoms in its primitive cell. On its own mesh of k-points, that structure's gap is 1.6 eV in r²SCAN (a full calculation may find another magnetic order, and a gap that differs by about 1 eV).", "Another structure of this formula, a measured one (COD 2310524) in space group P4_2/mnm, lies 52 meV per atom below the crystal.", "No moments survive from a start with parallel spins.", "The band gap is indirect, from Γ to the zone-boundary point k = (0, 0, 0.5). The least direct gap lies at Γ. Here k is in the reciprocal axes of the conventional cell.", "In our tests on compounds of Rh, Ir, Pd, Pt or Au with oxygen or a halogen, so narrow a gap in r²SCAN was typically 45 to 65% narrower than HSE06's, which may itself be too wide."]}, "run_times": {"relaxation_and_ground_state": ["The learned potential PET-MAD, first guess at the structure, which DFT may not use (12 atoms): 21 s on 4 vCPUs (AMD EPYC).", "r²SCAN single point, 4 runs (12 atoms): from 12 s to 19 s (both of those: 72 k-points, spin-polarised) on 4 vCPUs (AMD EPYC), summing to 59 s.", "r²SCAN relaxation, 3 runs (12 atoms, 72 k-points): from 13 s (5 steps) to 20 s (9 steps) on 4 vCPUs (AMD EPYC), summing to 48 s.", "r²SCAN relaxation, 2 runs (12 atoms, 2 steps): 6 s (240 k-points) and 7 s (120 k-points) on 16 vCPUs (AMD EPYC).", "r²SCAN single point with band energies (12 atoms, 120 k-points, bands at 148 k-points): 7 s on 16 vCPUs (AMD EPYC).", "r²SCAN single point with band energies (12 atoms, 120 k-points, bands at 8 k-points): 7 s on 4 vCPUs (AMD EPYC).", "Together these used 14 vCPU-minutes."]}}